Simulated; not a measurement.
{"formula": "Fe3NiSb4", "space_group": "P2/m", "property": "magnetic moments under pressure", "method": {"name": "r²SCAN, from cells of slightly less and more volume with the shape and atoms relaxed, at 0 K", "program": "dft", "known_error": "In our tests of r²SCAN on three strongly magnetic metals, the net moment's fall with pressure was within 12% of the measured one in two of them, but three times too small in YFe₂, and in 29 crystals whose d ln m/d ln V was 1 or more, another meta-GGA found no magnetic order in half, and typically differed by a factor of two in the rest."}, "notes": ["The values leave out spin–orbit coupling.", "The remaining notes are on the crystal's structure and ground state.", "r²SCAN puts the magnetic metals Cr, Fe and Co too low in energy beside many of their compounds, so one that has been made can seem unstable, most of all where that element is among its competing phases.", "r²SCAN can give a metal moments that are too large, or that the real one lacks, and can choose the wrong order."], "caution": "The crystal's structure or ground state is in some doubt; see the notes after the results.", "structure": {"cell": {"a": 5.091, "b": 4.062, "c": 7.063, "beta": 89.88}, "sites": [["Fe", "1a", 0, 0, 0], ["Fe", "1d", 0.5, 0, 0], ["Fe", "1f", 0, 0.5, 0.5], ["Ni", "1h", 0.5, 0.5, 0.5], ["Sb", "2m", 0.2613, 0, 0.6652], ["Sb", "2n", 0.2497, 0.5, 0.1665]], "relaxed_in": "r²SCAN", "starting_structure": "a guess, made by putting other elements into another crystal's structure, and relaxing or resizing it with learned potentials"}, "values": {"log_moment_slope_with_log_volume": 1.31, "hydrostatic_bulk_modulus_GPa": 82.0}, "ground_state": {"method": "r²SCAN", "program": "dft", "energy_above_hull_meV_per_atom": 92, "magnetic_order": "antiferromagnetic"}, "notes_on_the_results": {"notes": ["With 2% less and more volume (steps of 0.02 in ln V), and the shape and atoms relaxed, in the same magnetic order, the pressure changes by +1.72 and −1.56 GPa, which is a bulk modulus of 82.0 GPa. Each 1% of volume changes a by 0.35%, b by 0.29% and c by 0.36%, and the angles too.", "The integral of the spin density's size, which is 1.09 μB per atom, changes by −2.69% when squeezed and by +2.55% when stretched, so d ln m/d ln V is 1.31.", "The remaining notes are on the crystal's structure and ground state.", "In its magnetic order, a distortion shifts atoms by up to 0.03 Å, which is averaged out in the structure that is given."]}, "run_times": {"this_property": ["r²SCAN relaxation in a fixed cell, 7 runs (16 atoms, 288 k-points, spin-polarised): from 1.9 min (1 step) to 5.3 min (4 steps) on 16 vCPUs (Intel Xeon), summing to 24 min."]}}